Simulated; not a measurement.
{"series": "MoCpN(CO)* → MoCpN* + CO* (Cp is cyclopentadienyl, C5H5) on Mo(110)", "what_changes": "the layer that covers the face", "about": "These values are gathered from the members' own records, and the series may have further members that aren't given here. A pair of members is compared in the methods that have both. The methods disagree on it if two put it in opposite orders, each by more than any stated margin, and it's otherwise too close to tell if one is within that margin. Signs are counted likewise. A percentage is null where the mean size is within the margin. Agreement between methods doesn't show that they're right.", "quantities": [{"quantity": "the top above the reactants, in eV", "methods_and_checks": ["Plane-wave PAW DFT. rev-vdW-DF2 made the structures and vibrations, from starts that learned potentials proposed, and r²SCAN+rVV10, optB88-vdW and RPBE are single points on those structures. optB88-vdW is close kin to rev-vdW-DF2, so their agreement shows little. RPBE has no dispersion, so it binds large fragments too weakly, to the slab and to each other. A star marks what is adsorbed. Energies are electronic, with no zero-point energy unless they say so. PET-MAD ran with D3 dispersion. A covered cell keeps its whole layer, and no barrier to getting through that is counted. Against 15 barriers of small molecules on Ru, Rh, Ir and NiAl, derived from measurements (three are those of functionals that match molecular beams, one of them RPBE), the mean absolute error was 0.41 eV (46% of the mean size) in rev-vdW-DF2, 0.50 (55%) in r²SCAN+rVV10, 0.35 (39%) in optB88-vdW and 0.16 (18%) in RPBE. On average rev-vdW-DF2 put the 7 from the gas 0.56 eV (77%) too low, the 5 splittings on the surface 0.29 eV (31%) too low and the 3 recombinations 0.28 eV (22%) too high. In rev-vdW-DF2, 29 differences between them of over 0.2 eV (0.87 on average) were 58% off, and 86% had the right sign. So rev-vdW-DF2 missed our pass mark (0.2 eV and 25%, with differences under 50% off and 85% right in sign). RPBE met it. Trends between faces are barely tested. No measured case had a halogen, a precursor or a large ligand, or was on Mo or a silicide. That check is of clean faces. Among spectators only two values were checked, water's binding among O on Ru and CO's barrier to burning among O on Rh (with 0.44 of a layer, against the measured 0.5), and the mean absolute error was 0.18 eV (20% of the mean size) in rev-vdW-DF2, 0.33 (37%) in r²SCAN+rVV10, 0.18 (21%) in optB88-vdW and 0.27 (30%) in RPBE. These are too few for a pass."], "members": [{"member": "none", "rev-vdW-DF2": 0.82, "r²SCAN+rVV10": 0.92, "optB88-vdW": 0.75, "RPBE": 0.61}, {"member": "O*, 12 in the cell, or 10.7 a nm²", "note": "Its own record lists doubts. ", "rev-vdW-DF2": 1.47, "r²SCAN+rVV10": 1.62, "optB88-vdW": 1.34, "RPBE": 1.36}], "agreement": {"margin": 0.05, "all methods but RPBE": {"on_each_member's_sign": {"agree": 2, "disagree": 0}, "on_each_pair's_order": {"agree": 1, "disagree": 0}}, "all methods": {"on_each_member's_sign": {"agree": 2, "disagree": 0}, "on_each_pair's_order": {"agree": 1, "disagree": 0}}, "r²SCAN+rVV10 against rev-vdW-DF2": {"on_each_member's_sign": {"agree": 2, "disagree": 0}, "on_each_pair's_order": {"agree": 1, "disagree": 0}, "mean_difference": 0.125, "mean_absolute_difference_as_percent_of_the_mean_size": 10.9, "mean_absolute_difference_in_changes_between_members_as_percent_of_their_mean_size": 7.7}, "optB88-vdW against rev-vdW-DF2": {"on_each_member's_sign": {"agree": 2, "disagree": 0}, "on_each_pair's_order": {"agree": 1, "disagree": 0}, "mean_difference": -0.1, "mean_absolute_difference_as_percent_of_the_mean_size": 8.7, "mean_absolute_difference_in_changes_between_members_as_percent_of_their_mean_size": 9.2}, "RPBE against rev-vdW-DF2": {"on_each_member's_sign": {"agree": 2, "disagree": 0}, "on_each_pair's_order": {"agree": 1, "disagree": 0}, "mean_difference": -0.16, "mean_absolute_difference_as_percent_of_the_mean_size": 14.0, "mean_absolute_difference_in_changes_between_members_as_percent_of_their_mean_size": 15.4}}}]}